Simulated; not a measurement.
{"formula": "LaMnN3", "space_group": "C2/m", "property": "effective masses", "method": {"name": "r²SCAN without spin–orbit coupling or phonons, as the bare bands' conductivity masses, averaged over each edge's carriers at 300 K", "program": "The DFT code and BoltzTraP2 26.3.1", "known_error": "We have no test on magnets or on bands as narrow as its holes', whose masses depend strongly on the functional, and whose real carriers often hop as small polarons."}, "notes": ["A carrier's mass is the harmonic mean over directions.", "The distance to the next band is the least at one k-point, among the states within 0.1 eV of the edge.", "The moments are held in their order, which a real crystal may have lost at 300 K. Another order, even of nearly the same energy, can halve or double a heavy mass.", "Coordinates of k are in the reciprocal axes of the conventional cell.", "The remaining notes are on the crystal's structure and ground state.", "r²SCAN can choose the wrong magnetic order, or give one to a crystal that really has none."], "caution": "Some of these results are doubtful; see the notes after them.", "structure": {"cell": {"a": 11.066, "b": 4.191, "c": 7.062, "beta": 120.02}, "sites": [["La", "4i", 0.2257, 0, 0.2573], ["Mn", "4i", 0.0419, 0, 0.6941], ["N", "4i", 0.1511, 0, 0.5449], ["N", "8j", 0.0845, 0.3508, 0.8814]], "relaxed_in": "r²SCAN", "starting_structure": "a calculated one from the Materials Project"}, "values": {"electron_mass_mₑ": 1.1, "electron_masses_by_direction_mₑ": {"at 15° from the normal to the ab plane": 0.71, "at 15° from a": 1.4, "along b": 1.6}, "electron_density_of_states_mass_mₑ": 1.1, "effective_density_of_conduction_states_at_300_K_per_cm3": 3.1e+19, "conduction_bottom_at": "zone-boundary point k = (1, 0, −0.5)", "distance_to_the_next_conduction_band_of_its_spin_eV": 0.5, "hole_mass_mₑ": 3.6, "hole_masses_by_direction_mₑ": {"along b": 1.6, "at 17° from the normal to the ab plane": 5.0, "at 17° from a": 37}, "hole_density_of_states_mass_mₑ": 8.7, "effective_density_of_valence_states_at_300_K_per_cm3": 6.4e+20, "valence_top_at": "near k = (0, 0.4, 0)", "distance_to_the_next_valence_band_of_its_spin_eV": 0.13}, "ground_state": {"method": "r²SCAN", "program": "dft", "energy_above_hull_meV_per_atom": 84, "magnetic_order": "antiferromagnetic"}, "notes_on_the_results": {"notes": ["HSE06 puts the valence top at zone-boundary point k = (1, 0, 0), so the holes' masses may differ from these.", "The gap of these bands, 0.99 eV, is well under HSE06's, 1.93, but HSE06 can overstate the gaps of such compounds, so either may be the nearer.", "The remaining notes are on the crystal's structure and ground state.", "Without a U, the gap in r²SCAN of a compound with moments on an open d shell can be several times too narrow."]}, "run_times": {"this_property": ["r²SCAN single point with band energies, 6 runs (10 atoms, 288 k-points, spin-polarised): from 13 s (bands at 116 k-points) to 36 s (bands at 320 k-points) on 16 vCPUs (AMD EPYC), summing to 2.4 min.", "BoltzTraP2, band interpolation and Boltzmann transport (10 atoms, 8 bands, 584 irreducible k-points): 12 s on 4 vCPUs (AMD EPYC).", "Together these used 39 vCPU-minutes."]}}